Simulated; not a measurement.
{"material": "amorphous Ta₉₁Hf₉ oxide", "family": "amorphous high-κ oxides", "design": {"base": "Ta", "second": "Hf", "second_percent": 9, "third": null, "third_percent": 0, "fourth": null, "fourth_percent": 0, "nitrogen": 0}, "nominal_atomic_percent": {"Hf": 2.6, "O": 71.06, "Ta": 26.34}, "method": "One cell of this glass, which learned potentials quenched from the melt and DFT then relaxed. One cell's values scatter about the glass's. Springs kept the hot anions from pairing. So fast a quench leaves more disorder than a real glass has, and the composition may really crystallise or unmix. VASP then calculated the cells in r²SCAN+rVV10 at one k-point, without spin. A cell counts as relaxed if no force is over 0.15 eV/Å. A learned potential proposes how the ions follow a strain or a field, and directions in which it slides are pinned. That can leave one cell's modulus a fifth too high. The moduli are Voigt's averages, an upper bound. Neighbours are counted within 1.32 times the cation's usual distance to its three nearest anions, and their means are over the cations. The mean bond length averages each kind of bond's median. The formation energy is from the elements' crystals and molecules, whose runs had their own cutoff and k-meshes, with no correction. The electrons' responses are plain r²SCAN's. The spectrum is of independent electrons on a finer mesh, with the empty bands raised by HSE06's shift. Tauc's line is fitted where α is 30,000 to 200,000 per cm, and no gap is given where it ends well below the cells' lowest transitions. The index is at 633 nm, from ε∞ in a finite field, with that spectrum's dispersion.", "check_against_measurements": {"summary": "Against measurements on dense films and bulk glasses of oxides and oxynitrides, this method's mean error, and its root-mean-square error in a change, were: density 1% low and 5% (45 cases); Young's modulus 18% low and 21% (29 cases); index 1% high and 3% (34 cases); dielectric constant κ 3% low and 37% (76 cases); Tauc gap 13% low and 23% (31 cases, and 1 with no value). Over amorphous materials of all sorts, they were 1% high and 2% for 50 bond lengths, and 1% high and 13% for 53 coordination numbers. No formation energy or thermal conductivity was compared.", "properties": {"density": {"bar": "met", "least_change_taken_as_resolved": "12%"}, "Young's modulus": {"bar": "missed, with an error in a change of 21% (23% among films), against a bar of 11% and 64% for predicting no change", "least_change_taken_as_resolved": "26%"}, "refractive index": {"bar": "missed, with an error in a change of 4.1% among films, against a bar of 3.5% and 19% for predicting no change", "least_change_taken_as_resolved": "7%"}, "dielectric constant κ": {"bar": "missed, with an error in a change of 37% (45% among films), against a bar of 15% and 90% for predicting no change", "least_change_taken_as_resolved": "57%"}, "Tauc gap": {"bar": "missed, with an error in a change of 23%, against a bar of 9% and 39% for predicting no change", "least_change_taken_as_resolved": "26%"}, "mean bond length": {"bar": "missed, with an error in a change of 2.7% among films, against a bar of 2% and 22% for predicting no change", "least_change_taken_as_resolved": "4%"}, "mean coordination number": {"bar": "missed, with an error in a change of 13% (15% among films), against a bar of 10% and 69% for predicting no change", "least_change_taken_as_resolved": "17%"}}}, "atoms_in_the_cell": {"Hf": 3, "O": 71, "Ta": 26}, "density_g_per_cm3": 7.494, "youngs_modulus_gpa": 93.641, "mean_coordination": 5.759, "mean_bond_length_angstrom": 1.974, "formation_energy_ev_per_atom": -3.072, "static_dielectric_constant": 15.957, "refractive_index": 2.07, "tauc_gap_ev": 4.728, "bulk_modulus_gpa": 73.251, "shear_modulus_gpa": 36.381, "electronic_dielectric_constant": 4.112, "hse06_gap_between_levels_at_gamma_ev": 4.761, "failures": [], "structure_from_the_learned_potential": {"cubic_cell_side_angstrom": 11.247, "positions_angstrom": {"Hf": [[2.25, 2.865, 9.178], [9.584, 6.958, 5.958], [9.43, 1.139, 6.465]], "O": [[2.236, 11.219, 1.469], [11.11, 8.419, 2.596], [2.163, 7.517, 9.178], [5.861, 9.533, 6.113], [2.719, 4.283, 3.785], [3.627, 9.435, 4.668], [7.022, 7.241, 1.752], [5.729, 10.582, 2.311], [2.2, 10.242, 8.878], [5.011, 11.132, 8.004], [4.848, 5.265, 2.633], [8.045, 6.824, 4.684], [3.878, 10.258, 10.638], [5.075, 6.284, 4.736], [8.393, 9.592, 3.335], [3.763, 0.636, 3.442], [1.65, 6.225, 2.769], [5.961, 7.148, 6.805], [5.431, 1.938, 1.264], [0.767, 4.175, 5.574], [1.205, 9.006, 6.79], [11.168, 10.736, 10.161], [6.343, 0.488, 4.684], [8.493, 7.084, 7.914], [1.555, 1.33, 10.197], [5.692, 2.331, 9.683], [8.065, 11.085, 6.963], [10.985, 0.275, 7.674], [0.501, 3.01, 8.199], [9.681, 4.964, 6.658], [3.01, 6.359, 0.5], [6.674, 4.502, 4.541], [9.675, 8.396, 10.97], [6.329, 4.793, 8.314], [10.68, 6.195, 4.32], [2.08, 5.351, 7.958], [7.822, 5.044, 2.466], [4.601, 6.549, 9.228], [7.721, 9.837, 0.66], [10.028, 0.265, 4.768], [4.963, 2.709, 4.059], [5.904, 8.665, 9.098], [2.773, 8.689, 2.267], [0.724, 4.219, 1.748], [5.926, 8.231, 3.761], [3.008, 6.94, 5.657], [10.671, 5.565, 9.158], [6.18, 2.008, 6.95], [10.089, 3.754, 3.474], [3.936, 4.089, 9.613], [1.332, 9.056, 0.115], [1.008, 10.43, 3.94], [3.542, 3.581, 0.873], [9.057, 0.628, 10.525], [5.622, 5.294, 0.143], [7.625, 6.693, 10.183], [0.397, 6.55, 0.313], [7.343, 3.614, 0.232], [9.386, 5.506, 0.094], [0.276, 6.67, 6.772], [9.317, 2.08, 8.286], [3.528, 2.223, 7.883], [10.565, 2.948, 10.734], [4.365, 4.218, 6.466], [10.207, 10.702, 1.823], [10.09, 8.783, 5.275], [8.599, 2.621, 5.486], [10.537, 8.448, 8.636], [3.736, 8.559, 7.354], [7.45, 2.104, 2.938], [1.582, 4.484, 10.363]], "Ta": [[11.191, 4.688, 0.107], [0.122, 4.722, 7.329], [8.212, 3.45, 3.864], [3.148, 5.021, 1.941], [5.407, 3.326, 11.224], [9.535, 7.041, 9.603], [4.491, 4.371, 4.652], [10.341, 9.935, 3.815], [6.674, 6.336, 3.582], [9.517, 10.24, 0.208], [5.203, 3.188, 7.973], [0.462, 9.876, 8.246], [7.475, 5.467, 0.571], [6.959, 9.196, 2.302], [6.295, 0.061, 6.478], [6.411, 6.698, 8.495], [5.539, 1.166, 3.021], [2.979, 5.939, 9.85], [4.702, 8.111, 5.506], [1.211, 7.762, 1.57], [2.047, 10.742, 10.953], [2.702, 10.318, 3.237], [2.069, 7.297, 7.188], [0.436, 4.797, 3.79], [4.371, 9.651, 8.852], [10.469, 1.475, 9.573]]}}, "structure_relaxed_by_dft": {"cubic_cell_side_angstrom": 11.221, "positions_angstrom": {"Hf": [[2.278, 2.875, 9.185], [9.566, 6.956, 5.954], [9.391, 1.147, 6.463]], "O": [[2.268, 11.211, 1.458], [11.062, 8.401, 2.612], [2.2, 7.528, 9.166], [5.825, 9.518, 6.105], [2.662, 4.214, 3.778], [3.603, 9.403, 4.653], [6.979, 7.215, 1.737], [5.633, 10.522, 2.331], [2.21, 10.219, 8.843], [4.981, 11.109, 8.016], [4.769, 5.168, 2.611], [8.046, 6.783, 4.665], [3.873, 10.178, 10.622], [5.043, 6.256, 4.686], [8.351, 9.577, 3.316], [3.742, 0.667, 3.506], [1.633, 6.202, 2.788], [5.974, 7.128, 6.744], [5.415, 1.917, 1.29], [0.735, 4.138, 5.581], [1.202, 8.983, 6.752], [11.147, 10.718, 10.113], [6.364, 0.479, 4.696], [8.493, 7.083, 7.912], [1.548, 1.324, 10.171], [5.674, 2.308, 9.648], [8.06, 11.042, 6.997], [10.966, 0.3, 7.632], [0.519, 3.004, 8.224], [9.624, 4.952, 6.671], [3.005, 6.341, 0.528], [6.652, 4.479, 4.515], [9.637, 8.406, 10.961], [6.338, 4.794, 8.28], [10.665, 6.168, 4.338], [2.093, 5.356, 7.958], [7.796, 5.022, 2.448], [4.637, 6.572, 9.217], [7.682, 9.866, 0.67], [9.983, 0.297, 4.746], [4.97, 2.695, 4.063], [5.954, 8.656, 9.038], [2.762, 8.678, 2.271], [0.808, 4.199, 1.72], [5.921, 8.198, 3.766], [2.991, 6.906, 5.632], [10.656, 5.529, 9.168], [6.18, 2.003, 6.935], [10.073, 3.735, 3.415], [3.958, 4.114, 9.548], [1.298, 9.046, 0.134], [0.991, 10.446, 3.929], [3.501, 3.518, 0.789], [9.046, 0.668, 10.472], [5.592, 5.265, 0.143], [7.61, 6.674, 10.158], [0.388, 6.557, 0.314], [7.345, 3.593, 0.224], [9.371, 5.507, 0.107], [0.261, 6.641, 6.778], [9.312, 2.134, 8.252], [3.515, 2.233, 7.851], [10.564, 2.945, 10.728], [4.349, 4.243, 6.452], [10.172, 10.71, 1.816], [10.055, 8.785, 5.271], [8.578, 2.637, 5.468], [10.553, 8.407, 8.63], [3.732, 8.513, 7.329], [7.443, 2.057, 2.932], [1.6, 4.501, 10.337]], "Ta": [[11.176, 4.688, 0.09], [0.095, 4.706, 7.329], [8.195, 3.431, 3.836], [3.059, 4.929, 1.903], [5.415, 3.283, 11.203], [9.534, 7.035, 9.619], [4.443, 4.354, 4.624], [10.293, 9.936, 3.802], [6.664, 6.302, 3.576], [9.476, 10.267, 0.195], [5.192, 3.208, 7.936], [0.467, 9.865, 8.208], [7.445, 5.457, 0.557], [6.912, 9.17, 2.28], [6.287, 0.058, 6.503], [6.44, 6.706, 8.444], [5.538, 1.143, 3.051], [3.014, 5.946, 9.838], [4.69, 8.082, 5.473], [1.207, 7.75, 1.598], [2.043, 10.708, 10.917], [2.691, 10.329, 3.232], [2.065, 7.273, 7.176], [0.44, 4.765, 3.788], [4.373, 9.596, 8.834], [10.483, 1.498, 9.524]]}}, "run_times": ["melt and quench on the learned potential PET-MAD-S 1.6 (with VASP's single points, to correct its pressure), 6 runs (97 to 100 atoms): 2,884 to 7,068 s each on 4 vCPUs (AMD EPYC, Intel Xeon).", "r²SCAN+rVV10 relaxation in VASP, 6 runs (97 to 100 atoms): 378 to 1,340 s each on 16 vCPUs (AMD EPYC).", "r²SCAN response to a field in VASP, 4 runs (97 to 100 atoms): 1,518 to 2,624 s each on 16 vCPUs (AMD EPYC).", "r²SCAN response to a field in VASP (again, by damped steps, as the Born charges had missed their sum rule) (100 atoms): 3,429 s on 16 vCPUs (AMD EPYC).", "r²SCAN+rVV10 force constants in VASP, 4 runs (97 to 100 atoms): 448 to 816 s each on 16 vCPUs (AMD EPYC).", "r²SCAN+rVV10 elastic constants in VASP, with no result: 831 s on 16 vCPUs (Intel Xeon).", "HSE06 levels in VASP, 4 runs (97 to 100 atoms): 226 to 358 s each on 16 vCPUs (AMD EPYC).", "r²SCAN optical spectrum in VASP, 4 runs (97 to 100 atoms): 769 to 919 s each on 16 vCPUs (AMD EPYC).", "r²SCAN+rVV10 elastic constants in VASP, 5 runs (97 to 100 atoms): 601 to 1,476 s each on 16 vCPUs (AMD EPYC)."]}